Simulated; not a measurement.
{"formula": "Sr2TaPt7P3", "space_group": "I-4m2", "property": "orbital make-up of the electronic states", "method": {"name": "r²SCAN, with Löwdin's projections of the states", "program": "our DFT code", "known_error": "In our tests on 61 crystals, our DFT code and VASP agreed within 0.05 eV on a centre and 1 point on a share nine times in ten, but another choice of orbitals often changes a share by 10 to 60% of itself, and typically moves a centre by 0.1 eV, or by 0.3 for an early metal's d and 0.7 for a metal's p."}, "notes": ["Our DFT code projects the states on free atoms' orbitals, made orthogonal by Löwdin's method, and our own script averages over energy, so counts and shares are approximate.", "A shell's centre is the mean energy of the middle 80% of its filled states, over all its element's atoms, and its marks are the means around their 10% and 90% points. Its count includes its share of the bonds, so a formally empty shell has one too.", "Energies are from the Fermi level, and states are counted down to −12 eV, or −17 for Ta 5d and P 3p. A shell may have gaps between its marks, so its centre is a mean and needn't be a level. Weight in a distant band can pull a mark far out, and the centre too.", "Densities of states are of both spins, and are converged to about 5%, except beside narrow peaks and in dips. Those at the Fermi level are averaged over about 0.1 eV, so beside a steep edge they take in its tail.", "The rest of the states lies in shells that aren't named, such as most elements' outer s, or in no orbital, as between the atoms. Most metals' empty p shells aren't projected on, so their neighbours' counts and shares take in part of that weight.", "The empty d shell of Sr is projected on for the shares, and not for the counts.", "The d shell of Sr is wide enough to take in part of the neighbours' states, so its weight at the Fermi level can be too high.", "These states are calculated without spin–orbit coupling, which would split Pt 5d and Ta 5d."], "structure": {"cell": {"a": 4.119, "c": 27.203}, "sites": [["Sr", "4e", 0, 0, 0.1662], ["Ta", "2a", 0, 0, 0], ["Pt", "2b", 0, 0, 0.5], ["Pt", "4e", 0, 0, 0.2923], ["Pt", "4f", 0, 0.5, 0.0686], ["Pt", "4f", 0, 0.5, 0.5691], ["P", "2c", 0, 0.5, 0.25], ["P", "4e", 0, 0, 0.3796]], "relaxed_in": "r²SCAN", "starting_structure": "a calculated one, made by putting other elements into a structure from the Materials Project or the Crystallography Open Database and relaxing it with the learned potential PET-OMat"}, "values": {"filled_shells": {"Ta 5d": {"electrons_per_atom": 3.7, "centre_eV": -4.38, "lower_mark_eV": -7.0, "upper_mark_eV": -1.1}, "Pt 5d": {"electrons_per_atom": 8.9, "centre_eV": -4.11, "lower_mark_eV": -6.5, "upper_mark_eV": -1.9}, "P 3p": {"electrons_per_atom": 3.9, "centre_eV": -4.6, "lower_mark_eV": -7.2, "upper_mark_eV": -0.9}}, "states_at_the_fermi_level_per_eV_per_atom": 0.47, "mean_states_per_eV_per_atom_in_ranges_from_the_fermi_level": {"−1.5 to 0 eV": 0.38, "−0.3 to 0 eV": 0.4, "0 to 0.3 eV": 0.54, "0 to 1.5 eV": 0.56}, "shares_at_the_fermi_level_percent": {"Pt 5d": 43, "Ta 5d": 17, "P 3p": 16, "Sr 4d": 8, "the rest": 16}, "states_at_the_fermi_level_per_eV_per_atom_of_its_element": {"Sr 4d": 0.24, "Ta 5d": 1.06, "Pt 5d": 0.37, "P 3p": 0.33}}, "ground_state": {"method": "r²SCAN", "program": "our DFT code", "energy_above_hull_meV_per_atom": 31, "magnetic_order": "none"}, "notes_on_the_results": {"notes": ["Within 1.5 eV of the Fermi level the density of states, per eV and atom and averaged over about 0.1 eV, is highest (0.74) at +1.40 eV. Within 1.5 eV of the Fermi level it is lowest (0.28) at −1.15 eV."]}, "run_times": {"this_property": ["Our DFT code, r²SCAN single point with density of states, 2 runs (13 atoms, 9×9×9 k-mesh, 16×16×16 k-mesh for the density of states): 1.7 to 1.8 min each on 16 vCPUs (AMD EPYC).", "Of these, the runs added for the analysis of the shells (methods run: r²SCAN) used 29 vCPU-minutes.", "Of these, the runs added for the analysis of the Fermi level (methods run: r²SCAN) used 28 vCPU-minutes.", "A calculation may also rest on runs that weren't added for it."]}}